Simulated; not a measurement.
{"formula": "Ce2N2Se", "space_group": "P6_3/mmc", "property": "refractive index and optical absorption", "method": {"name": "r²SCAN by independent particles, moved to HSE06's gap, without excitons, local fields, phonons or spin–orbit coupling", "program": "dft", "known_error": "In our tests on 54 crystals with direct gaps over 1.2 eV, it missed the refractive index measured below the gap by 3% on average, while Abbe numbers were about a quarter too high, and absorption near the edge was often only half the measured."}, "notes": ["r²SCAN misplaces the f levels of Ce, so the transitions from or to them are unreliable.", "The onsets share the error of HSE06's gap. In our three tests on gaps that end in an empty f level, HSE06 without spin–orbit coupling lay 0 to 1.1 eV above the measured optical gap."], "caution": "Some of these results are doubtful; see the notes after them.", "values": {"refractive_index_at_long_wavelengths": 3.17, "electronic_permittivity": 10.0, "refractive_index_at_589_nm": 4.39, "refractive_index_at_589_nm_by_polarisation": {"across c": 4.36, "along c": 4.45}, "birefringence_at_long_wavelengths": 0.104, "birefringence_at_589_nm": 0.089, "abbe_number": null, "onset_of_direct_absorption_at_1_per_μm_eV": 2.1, "onset_above_band_gap_eV": 0.22, "onset_of_direct_absorption_at_10_per_μm_eV": 2.18, "direct_absorption_at_589_nm_per_μm": 1.1, "efficiency_of_an_ideal_solar_cell_0.5_μm_thick_by_direct_absorption_percent": 19.9}, "structure": {"cell": {"a": 3.921, "c": 14.096}, "sites": [["Ce", "4f", "1/3", "2/3", 0.1006], ["N", "4f", "1/3", "2/3", 0.5622], ["Se", "2b", 0, 0, 0.25]], "relaxed_in": "r²SCAN", "starting_structure": "a calculated one from the Alexandria database"}, "ground_state": {"method": "r²SCAN", "program": "dft", "energy_above_hull_meV_per_atom": 10, "magnetic_order": "none"}, "notes_on_the_results": {"notes": ["Every transition is moved up by 0.75 eV, which makes the least direct gap 1.88 eV, as in HSE06. That is also its band gap.", "The transition across r²SCAN's least direct gap, at Γ, is weak: its Kane energy 2|p|²/m is 0.05 eV, as a mean over polarisations (0.00 across c and 0.14 along c). The first transition at that point whose mean Kane energy is 1 eV or more lies 1.23 eV higher.", "Up to 9 eV, the mean ε₂, smoothed by 0.1 eV, has peaks of 17 at 2.6 eV and 8.2 at 8.1 eV.", "Light of 589 nm lies above the direct gap, so the index there is the real part of a complex one, which we haven't tested and which can change fast with the wavelength. The mean index rises by 0.4572 from 656 to 486 nm, for an Abbe number of 7.5, which doesn't count, since the crystal absorbs at or near those wavelengths.", "Sunlight (AM1.5G) offers 17.4 mA/cm² above the band gap of 1.88 eV, of which a film 500 nm thick on a mirror, with no reflection at its front, absorbs 13.7. With only the radiative loss of a perfect absorber with that gap, a film's efficiency would be 19.9%.", "The remaining notes are on the crystal's structure and ground state.", "The crystal lies 10 meV per atom above another structure of this formula, one from the Materials Project in space group P-3m1.", "At its size, the gap in r²SCAN is typically 20 to 40% too narrow, by our tests, and can be under half the real one."]}, "run_times": {"this_property": ["HSE06 single point with band energies (10 atoms, 98 k-points, bands at 5 k-points): 2.7 min on 16 vCPUs (Intel Xeon).", "r²SCAN single point with independent-particle optics (10 atoms, 98 k-points, 136 bands, k·p interpolation between the k-points): 81 s on 4 vCPUs (Intel Xeon).", "r²SCAN single point with independent-particle optics (10 atoms, 98 k-points, 1 k-point for the optics, 63 empty bands): 21 s on 4 vCPUs (Intel Xeon).", "Together these used 50 vCPU-minutes."]}}